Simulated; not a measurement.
{"formula": "La2Al3Ge4", "space_group": "Cmce", "property": "relaxed structure and formation energy", "method": {"name": "r²SCAN", "program": "dft", "known_error": "On alloys and other crystals with few anions or none in our tests, it missed measured formation enthalpies by 0.05 eV per atom and volumes by 1.5% on average. Its competing phases and elements may have used one too. Put on one zero, their energies agreed within 0.13 meV per atom in nine of ten, but about one magnetic run in fifty ended in another state."}, "notes": ["A learned potential took the relaxation's first steps, and DFT finished it. No distortion of lower symmetry was looked for, except any that an order of spins or orbitals brings, so the crystal may be unstable against one.", "The hull is built from a list of measured and predicted phases of these elements, in the same method. Most of those were relaxed by a learned potential and then loosely by DFT, which in a few left the potential's cell as it was.", "The states at the Fermi level are averaged over about 0.1 eV.", "A label such as Al1 counts that element's sites, in the structure's order.", "The formation energy is relative to double hcp La, fcc Al and diamond Ge.", "Our list of phases has no other structure of this formula, so none was compared."], "structure": {"cell": {"a": 6.177, "b": 15.17, "c": 8.002}, "sites": [["La", "8f", 0, 0.1136, 0.4169], ["Al", "4a", 0, 0, 0], ["Al", "8e", 0.25, 0.2843, 0.25], ["Ge", "8e", 0.25, 0.4505, 0.25], ["Ge", "8f", 0, 0.1878, 0.053]], "relaxed_in": "r²SCAN", "before_relaxation": {"source": "a calculated one from the Materials Project", "space_group": "Cmce", "cell": {"a": 6.077, "b": 15.244, "c": 8.071}, "sites": [["La", "8f", 0, 0.1146, 0.4182], ["Al", "4a", 0, 0, 0], ["Al", "8e", 0.25, 0.2843, 0.25], ["Ge", "8e", 0.25, 0.4506, 0.25], ["Ge", "8f", 0, 0.1871, 0.054]]}}, "values": {"formation_energy_eV_per_atom": -0.544, "energy_above_hull_meV_per_atom": 41, "cohesive_energy_eV_per_atom": 4.34, "band_gap_eV": 0.0, "states_at_fermi_level_per_eV_per_atom": 0.31, "unenhanced_sommerfeld_coefficient_mJ_per_K2_per_mol_of_atoms": 0.73, "density_g_per_cm3": 5.75, "volume_Å3_per_atom": 20.83, "magnetic_order": "none", "dimensions_of_bonding": 3, "is_polar": false, "nearest_neighbours_Å": {"Al–Ge": 2.52, "La–Ge": 3.12}, "neighbours": {"La": "8 Ge at 3.12 to 3.30 Å, 6 Al (2 at 3.30, 2 at 3.45 and 2 at 3.60 Å) and 1 La at 3.69 Å", "Al1": "6 Ge (4 at 2.64 and 2 at 2.88 Å) and 4 La at 3.60 Å", "Al2": "5 Ge (1 at 2.52, 2 at 2.65 and 2 at 2.91 Å), 2 Al at 3.09 Å and 4 La (2 at 3.30 and 2 at 3.45 Å)", "Ge1": "3 Al (1 at 2.52 and 2 at 2.64 Å), 2 Ge at 3.09 Å and 4 La (2 at 3.21 and 2 at 3.23 Å)", "Ge2": "5 Al (2 at 2.65, 1 at 2.88 and 2 at 2.91 Å) and 4 La (1 at 3.12, 1 at 3.20 and 2 at 3.30 Å)"}, "lowest_mixture_of_other_formulas": [{"formula": "LaAl2Ge2", "space_group": "P-3m1", "share_of_atoms": 0.833, "formation_energy_eV_per_atom": -0.549, "structure_is_from": "the Materials Project"}, {"formula": "La6Ge11", "space_group": "P2_1/c", "share_of_atoms": 0.157, "formation_energy_eV_per_atom": -0.808, "structure_is_from": "the Materials Project"}, {"formula": "Ge", "share_of_atoms": 0.009}], "energy_above_that_mixture_meV_per_atom": 41}, "notes_on_the_results": {"notes": ["The relaxed crystal is itself among the listed phases, one from the Materials Project, and the Materials Project or the COD lists a sample in its space group.", "No lower state came from starting with parallel or opposed spins."]}, "run_times": {"relaxation_and_ground_state": ["r²SCAN single point, 2 runs (18 atoms): 26 s (96 k-points, light settings) and 31 s (24 k-points, spin-polarised) on 4 vCPUs (Intel Xeon).", "r²SCAN single point, 8 runs: from 8 s (18 atoms, 96 k-points, spin-polarised, light settings) to 19 s (36 atoms, 48 k-points, spin-polarised, light settings) on 16 vCPUs, summing to 1.8 min.", "r²SCAN relaxation (18 atoms, 120 k-points, 5 steps): 18 s on 16 vCPUs (Intel Xeon).", "r²SCAN single point with band energies (18 atoms, 120 k-points, bands at 142 k-points): 29 s on 16 vCPUs (Intel Xeon).", "Together these used 46 vCPU-minutes."]}}